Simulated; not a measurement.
{"material": "amorphous SiO₂/largely crystalline HfO₂ with an oxide layer of 75% Ti and 25% Hg", "family": "dipole layers between amorphous silica and largely crystalline hafnia", "design": {"dopant": "Ti", "codopant": "Hg", "share": 25}, "added_cations_1e14_per_cm2": {"Hg": 1.81, "Ti": 5.44}, "method": "Learned potentials made this structure. NEP89 quenched the two films, and PET-MAD relaxed them, and then, with every mass set to 25 u, melted the middle of the stack at 5000 K, held it at 3200 K for 4.5 ps, cooled it to 1400 K in 9 ps and then to 100 K, and relaxed it. r²SCAN at 500 eV (PAW, Γ point, dipole correction) then relaxed it for up to 12 steps, towards 0.12 eV/Å. Atoms tagged 0 stayed where the potentials put them, and those tagged 2 moved as one body. The undoped stacks' and crystalline oxides' values were calculated beforehand in the DFT code, with the same PAW files. A threshold shift is the vacuum step of a blank, which is the same stack with a layer of HfO₂, less this stack's.", "check_against_measurements": "This method missed its check: for six elements, differences between mean shifts were 0.32 V off, where 0.25 was allowed and predicting no change gives 0.44. That supports a large change's direction, and not its size. The other quantities are unchecked. No measured shift was compared for Hg. Measured with Ti alone, in other stacks: about +0.25 V for 1 nm of its oxide (Maeng et al., Applied Physics Letters 96, 082905, 2010).", "limits": "There is no silicon channel, gate metal or fixed charge, and the layer was put at the interface by hand. The potentials have no explicit long-range electrostatics. PET-MAD's energies favour large dipoles more than r²SCAN's do, so it probably exaggerates differences between layers. The slab's free faces can set its gap. The melt's height is fixed by an assumed volume for each oxide, which the added thickness mostly repeats.", "note": "This is one small glass. Its step scatters from glass to glass by 0.6 to 1.2 V, depending on the layer, so only the mean of many is a prediction. A state's shares are as the DFT code divides it among the atoms, and another division would give other shares.", "zero_of_the_shifts": "The blank only adds HfO₂ to HfO₂, which should shift nothing, yet its vacuum step lies 0.26 ± 0.05 V from that of the stack with no layer, for an unknown cause. So the zero of these shifts is unsure by about that much, and those from the blank were mostly more negative than the measured ones.", "threshold_shift_of_all_cells_V": {"mean": -0.39, "standard_error": 0.068, "cells": 112, "mean_from_the_stack_with_no_layer": -0.12}, "r2SCAN": {"vacuum_step_hafnia_less_silica_eV": -1.313, "slab_gap_eV": 1.072, "highest_filled_state_shares": {"O": 0.95, "Si": 0.0, "Hf": 0.04, "Ti": 0.0, "Hg": 0.0}, "lowest_empty_state_shares": {"O": 0.41, "Si": 0.0, "Hf": 0.03, "Ti": 0.03, "Hg": 0.53}, "threshold_shift_V": 0.397, "largest_force_left_eV_per_angstrom": 1.065, "dopants": {"Hg": {"effective_coordination_number": 2.85, "oxygen_bond_angstrom": 2.191, "share_of_its_oxygens_on_Si": 0.33, "share_of_its_oxygens_on_Hf": 0.67}, "Ti": {"effective_coordination_number": 4.55, "oxygen_bond_angstrom": 1.885, "share_of_its_oxygens_on_Si": 0.22, "share_of_its_oxygens_on_Hf": 0.65}}, "Si_O_Si_bridges": 44, "oxygens_on_one_Si": 8, "O_O_bonds": 0}, "structure_from_the_learned_potentials": {"cell_angstrom": [10.5, 10.5, 30.0], "elements": "O O O O O O O O O O Si O O Si O Si O Si Si Si O O Si O Si Si O O O O O O O O O Si Si Si Si O O O O Si Si Si Si O O O O O O Si O Si Si Si O Si Si O O O Si O O O O O O O O O Hf O O Hf O O O O Hf Hf O Hf Hf O O O O O O O Hf Hf Hf O O O Hf O O O O Hf O O O O O Hf Hf O O O O Hf O O O Hf Hf O O Hf Hf O O O Hf O Hf O O Hf Hf O Hf O Hf O O O Ti O O O O O O O Ti Ti O O O O Ti O Ti Hg Hg O Ti O", "tags": "1111110101100110011011001100011111101000000011001010110101000101010000002122121222221111211211111221122111122212122222112121221122222111112122111111111111111111111111", "positions_angstrom": [[1.685, 6.073, 12.196], [3.574, 7.354, 13.491], [10.125, 9.962, 11.478], [1.465, 0.613, 10.299], [9.794, 5.354, 11.597], [0.435, 1.483, 13.608], [4.453, 9.65, 7.209], [2.67, 0.366, 15.101], [8.537, 1.467, 6.761], [8.15, 7.177, 10.561], [3.272, 6.12, 12.458], [7.376, 3.233, 5.448], [0.946, 4.693, 7.45], [3.452, 3.118, 13.023], [5.647, 0.349, 11.106], [6.876, 3.673, 9.371], [5.668, 2.308, 6.973], [7.913, 10.437, 13.028], [1.392, 2.19, 10.756], [7.638, 4.477, 6.489], [7.567, 4.624, 10.448], [6.992, 2.107, 9.785], [7.037, 1.801, 6.233], [3.736, 7.984, 9.268], [9.726, 2.251, 12.794], [0.07, 10.317, 9.974], [4.227, 7.091, 6.862], [0.634, 2.072, 7.041], [2.06, 8.692, 7.343], [9.174, 9.832, 13.923], [3.85, 4.696, 13.021], [4.019, 6.137, 11.007], [8.441, 1.334, 12.434], [10.448, 2.591, 11.38], [0.039, 5.655, 14.231], [10.15, 5.696, 7.473], [7.171, 7.791, 11.696], [1.544, 3.213, 7.779], [5.978, 0.838, 9.62], [6.539, 0.26, 5.856], [0.088, 8.867, 9.175], [5.784, 6.479, 8.838], [7.687, 3.846, 7.987], [4.573, 2.698, 8.098], [5.183, 0.615, 12.641], [4.842, 7.108, 10.034], [0.469, 8.68, 7.593], [9.09, 5.178, 6.348], [5.74, 8.028, 10.972], [5.279, 3.87, 9.013], [3.98, 10.079, 12.928], [10.352, 9.984, 6.817], [2.572, 2.675, 11.73], [10.35, 9.204, 12.907], [9.738, 0.863, 8.948], [0.149, 6.158, 12.72], [5.798, 6.813, 7.231], [8.785, 5.718, 10.404], [4.536, 1.378, 9.054], [9.944, 0.983, 7.347], [3.575, 8.362, 7.679], [8.982, 1.598, 18.135], [6.461, 5.6, 6.402], [2.637, 2.962, 14.397], [6.073, 9.755, 7.072], [6.435, 0.237, 13.619], [9.519, 5.755, 8.966], [6.605, 8.215, 6.92], [3.15, 3.108, 7.438], [6.627, 10.364, 8.488], [1.504, 2.949, 9.366], [10.481, 7.232, 7.076], [4.694, 1.298, 22.735], [2.873, 5.221, 20.849], [1.192, 8.019, 24.125], [1.189, 9.273, 22.542], [9.348, 7.309, 19.097], [6.44, 5.434, 23.024], [7.714, 9.305, 18.231], [1.194, 6.547, 22.737], [6.44, 4.06, 24.495], [8.188, 9.275, 22.542], [9.941, 5.436, 23.024], [4.693, 2.767, 24.126], [8.798, 4.268, 19.025], [1.754, 3.187, 20.673], [9.069, 10.362, 16.877], [0.579, 3.234, 16.279], [8.191, 6.55, 22.734], [9.945, 5.508, 20.847], [7.278, 0.352, 16.133], [1.194, 4.021, 22.545], [6.309, 5.143, 20.957], [1.455, 7.8, 20.324], [10.469, 5.536, 18.83], [1.175, 9.743, 20.236], [4.667, 9.794, 20.093], [2.943, 1.62, 24.552], [2.941, 4.061, 24.503], [4.549, 9.449, 15.703], [7.94, 6.012, 20.242], [9.937, 1.621, 24.552], [2.943, 6.871, 24.552], [9.808, 8.474, 16.508], [6.839, 8.032, 16.132], [9.677, 4.326, 15.433], [4.511, 7.902, 19.878], [6.441, 9.311, 24.5], [8.192, 1.303, 22.726], [4.692, 6.55, 22.733], [2.981, 10.449, 20.901], [9.939, 0.185, 23.025], [4.881, 4.05, 20.052], [6.44, 6.868, 24.551], [9.941, 6.871, 24.55], [4.697, 9.274, 22.54], [4.688, 4.022, 22.544], [2.941, 0.185, 23.024], [0.985, 1.51, 19.938], [6.455, 10.498, 20.773], [1.19, 1.298, 22.742], [2.962, 6.783, 19.538], [4.693, 8.019, 24.124], [9.828, 10.194, 20.937], [2.942, 9.312, 24.493], [8.191, 2.769, 24.121], [0.615, 1.903, 17.974], [7.941, 3.69, 16.399], [8.191, 4.027, 22.539], [6.446, 1.618, 24.549], [8.19, 8.019, 24.126], [9.94, 4.062, 24.496], [6.444, 0.182, 23.024], [3.55, 2.622, 20.4], [4.906, 10.257, 18.093], [8.221, 7.259, 17.365], [8.08, 9.409, 20.283], [1.54, 6.643, 17.974], [1.191, 2.771, 24.129], [1.111, 3.838, 18.899], [2.942, 5.433, 23.029], [9.936, 9.312, 24.497], [0.114, 0.828, 16.188], [0.15, 9.931, 18.385], [7.802, 3.104, 18.067], [7.691, 9.286, 11.937], [1.378, 9.258, 13.419], [4.77, 2.161, 12.938], [2.439, 1.327, 17.385], [2.106, 8.712, 16.062], [9.584, 5.782, 16.952], [10.055, 7.656, 12.657], [6.121, 9.609, 16.666], [3.043, 9.129, 14.13], [9.186, 3.406, 13.746], [7.207, 7.776, 20.657], [2.512, 9.236, 18.449], [7.04, 6.127, 18.425], [0.989, 8.378, 17.384], [4.109, 5.236, 18.627], [3.226, 10.207, 16.946], [4.989, 5.47, 16.72], [5.94, 6.178, 14.479], [7.118, 6.819, 12.954], [1.467, 1.71, 15.074], [6.144, 3.082, 18.863]]}, "structure_after_r2SCAN": {"cell_angstrom": [10.5, 10.5, 30.0], "elements": "O O O O O O O O O O Si O O Si O Si O Si Si Si O O Si O Si Si O O O O O O O O O Si Si Si Si O O O O Si Si Si Si O O O O O O Si O Si Si Si O Si Si O O O Si O O O O O O O O O Hf O O Hf O O O O Hf Hf O Hf Hf O O O O O O O Hf Hf Hf O O O Hf O O O O Hf O O O O O Hf Hf O O O O Hf O O O Hf Hf O O Hf Hf O O O Hf O Hf O O Hf Hf O Hf O Hf O O O Ti O O O O O O O Ti Ti O O O O Ti O Ti Hg Hg O Ti O", "tags": "1111110101100110011011001100011111101000000011001010110101000101010000002122121222221111211211111221122111122212122222112121221122222111112122111111111111111111111111", "positions_angstrom": [[1.688, 5.89, 12.267], [3.594, 7.139, 13.514], [10.117, 9.88, 11.459], [1.456, 0.571, 10.293], [9.795, 5.258, 11.595], [0.398, 1.342, 13.567], [4.453, 9.65, 7.209], [2.799, 0.18, 15.108], [8.537, 1.467, 6.761], [8.178, 7.122, 10.589], [3.28, 5.926, 12.422], [7.376, 3.233, 5.448], [0.946, 4.693, 7.45], [3.464, 2.97, 13.001], [5.663, 0.272, 11.084], [6.876, 3.673, 9.371], [5.668, 2.308, 6.973], [7.906, 10.331, 12.991], [1.391, 2.145, 10.723], [7.638, 4.477, 6.489], [7.564, 4.602, 10.466], [6.983, 2.108, 9.807], [7.037, 1.801, 6.233], [3.736, 7.984, 9.268], [9.704, 2.131, 12.743], [0.053, 10.3, 9.956], [4.227, 7.091, 6.862], [0.634, 2.072, 7.041], [2.06, 8.692, 7.343], [9.164, 9.711, 13.897], [3.906, 4.537, 13.002], [3.948, 6.048, 10.952], [8.423, 1.222, 12.387], [10.449, 2.532, 11.373], [0.005, 5.46, 14.24], [10.15, 5.696, 7.473], [7.189, 7.716, 11.702], [1.544, 3.213, 7.779], [5.978, 0.838, 9.62], [6.539, 0.26, 5.856], [0.088, 8.867, 9.175], [5.784, 6.479, 8.838], [7.687, 3.846, 7.987], [4.573, 2.698, 8.098], [5.2, 0.478, 12.616], [4.809, 7.052, 10.026], [0.469, 8.68, 7.593], [9.09, 5.178, 6.348], [5.708, 7.863, 11.066], [5.279, 3.87, 9.013], [4.023, 9.902, 12.885], [10.352, 9.984, 6.817], [2.579, 2.59, 11.707], [10.338, 9.102, 12.86], [9.738, 0.863, 8.948], [0.144, 6.02, 12.737], [5.798, 6.813, 7.231], [8.799, 5.665, 10.398], [4.536, 1.378, 9.054], [9.944, 0.983, 7.347], [3.575, 8.362, 7.679], [9.091, 1.204, 17.998], [6.461, 5.6, 6.402], [2.633, 2.778, 14.366], [6.073, 9.755, 7.072], [6.441, 0.112, 13.615], [9.519, 5.755, 8.966], [6.605, 8.215, 6.92], [3.15, 3.108, 7.438], [6.627, 10.364, 8.488], [1.504, 2.949, 9.366], [10.481, 7.232, 7.076], [4.857, 0.772, 22.624], [3.105, 4.696, 20.668], [1.355, 7.493, 24.014], [1.352, 8.747, 22.43], [9.402, 6.936, 19.092], [6.604, 4.908, 22.913], [7.805, 8.857, 18.122], [1.357, 6.022, 22.626], [6.603, 3.534, 24.383], [8.351, 8.749, 22.431], [10.104, 4.91, 22.913], [4.857, 2.241, 24.015], [8.942, 3.857, 18.941], [1.876, 2.652, 20.591], [9.198, 9.96, 16.747], [0.559, 2.879, 16.186], [8.354, 6.024, 22.623], [10.078, 5.06, 20.77], [7.336, -0.138, 16.099], [1.358, 3.496, 22.434], [6.451, 4.616, 20.846], [1.55, 7.151, 20.081], [10.634, 5.199, 18.805], [1.312, 9.144, 20.125], [4.861, 9.208, 20.152], [3.106, 1.094, 24.441], [3.104, 3.535, 24.392], [4.657, 9.136, 15.685], [8.063, 5.554, 20.222], [10.1, 1.095, 24.441], [3.106, 6.345, 24.441], [9.85, 8.057, 16.358], [6.708, 7.425, 16.19], [9.71, 4.089, 15.407], [4.609, 7.379, 19.654], [6.604, 8.785, 24.389], [8.355, 0.777, 22.615], [4.855, 6.024, 22.622], [3.112, 9.866, 20.776], [10.102, -0.341, 22.914], [4.964, 3.533, 20.068], [6.603, 6.343, 24.44], [10.104, 6.345, 24.439], [4.861, 8.748, 22.428], [4.852, 3.496, 22.432], [3.104, -0.341, 22.913], [1.058, 1.021, 19.847], [6.652, 9.995, 20.681], [1.354, 0.772, 22.63], [3.138, 6.212, 19.27], [4.856, 7.493, 24.013], [10.0, 9.649, 20.827], [3.105, 8.786, 24.382], [8.355, 2.243, 24.01], [0.723, 1.52, 17.935], [7.83, 3.495, 16.369], [8.355, 3.501, 22.428], [6.609, 1.092, 24.438], [8.354, 7.494, 24.014], [10.103, 3.537, 24.385], [6.607, -0.344, 22.913], [3.666, 2.069, 20.332], [4.988, 9.822, 18.126], [8.314, 6.921, 17.324], [8.25, 8.851, 20.21], [1.67, 6.199, 17.734], [1.355, 2.245, 24.018], [1.207, 3.426, 18.855], [3.106, 4.907, 22.918], [10.1, 8.786, 24.386], [0.297, 0.426, 16.141], [0.201, 9.418, 18.275], [7.942, 2.69, 18.05], [7.684, 9.227, 11.867], [1.368, 9.212, 13.371], [4.764, 2.003, 12.952], [2.577, 0.974, 17.461], [2.184, 8.427, 15.894], [9.676, 5.431, 16.962], [10.1, 7.536, 12.703], [6.17, 9.195, 16.746], [2.995, 9.073, 14.098], [9.133, 3.248, 13.728], [7.225, 7.292, 20.602], [2.559, 8.78, 18.291], [7.19, 5.698, 18.375], [1.099, 7.955, 17.199], [4.341, 4.656, 18.43], [3.313, 9.885, 16.952], [5.762, 4.671, 16.888], [5.557, 6.916, 14.322], [7.209, 6.86, 13.051], [1.471, 1.496, 14.987], [6.328, 2.623, 18.844]]}, "run_times": ["melt and quench of 2 cells with the learned potential PET-MAD, 64 runs (166 atoms): 3,304 to 5,383 s each on 4 vCPUs (AMD EPYC, Intel Xeon).", "r²SCAN relaxation, 123 runs (166 atoms): 114 to 1,283 s each on 16 vCPUs (AMD EPYC, Intel Xeon).", "HSE06 single point, 4 runs (166 atoms): 434 to 530 s each on 16 vCPUs (AMD EPYC)."]}